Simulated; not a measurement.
{"formula": "RhSnS", "space_group": "P2_1/c", "property": "elastic stiffness", "method": {"name": "r²SCAN, from the stresses under strains of about 1% with the atoms relaxed, at 0 K", "program": "dft", "known_error": "In our tests of r²SCAN on semiconductors and insulators without moments, the bulk modulus was typically 6% from the measured one (167 crystals), and the shear modulus 4%, mostly too high (57)."}, "notes": ["The constants are the independent ones, in Voigt's notation, with x along a and y in the plane of a and b.", "The first three moduli are a polycrystal's, as Hill's means of Reuss's and Voigt's bounds, and they give the sound speeds and the Debye temperature. The hydrostatic bulk modulus is a single crystal's, in the limit of zero pressure. The minimum conductivity is Cahill's estimate of what vibrations alone would carry in the same solid fully disordered, at high temperature, and isn't the crystal's.", "An elastically stable crystal can still have unstable vibrations.", "The values leave out spin–orbit coupling."], "caution": "The crystal's structure or ground state is in some doubt; see the notes after the results.", "structure": {"cell": {"a": 6.234, "b": 6.208, "c": 6.264, "beta": 111.93}, "sites": [["Rh", "4e", 0.2024, 0.0128, 0.1945], ["Sn", "4e", 0.3516, 0.6319, 0.1272], ["S", "4e", 0.1499, 0.1313, 0.8186]], "relaxed_in": "r²SCAN", "starting_structure": "a calculated one from the Alexandria database"}, "values": {"bulk_modulus_GPa": 126, "shear_modulus_GPa": 73.4, "young_modulus_GPa": 184, "poisson_ratio": 0.26, "elastically_stable": true, "elastic_constants_GPa": {"C11": 225, "C12": 78.7, "C13": 69.5, "C22": 253, "C23": 66.9, "C33": 226, "C44": 69.8, "C55": 63.1, "C66": 84.0, "C15": 20.1, "C25": -15.6, "C35": -10.1, "C46": -18.3}, "density_g_per_cm3": 7.49, "hydrostatic_bulk_modulus_GPa": 126, "bulk_modulus_bounds_GPa": [126, 126], "shear_modulus_bounds_GPa": [70.8, 76.0], "universal_anisotropy_index": 0.37, "bulk_over_shear_modulus": 1.71, "young_moduli_along_x_y_z_GPa": [178, 211, 194], "linear_compressibilities_along_x_y_z_per_TPa": [2.71, 2.35, 2.9], "longitudinal_sound_speed_km_per_s": 5.46, "transverse_sound_speed_km_per_s": 3.13, "mean_sound_speed_km_per_s": 3.48, "debye_temperature_K": 390, "minimum_lattice_thermal_conductivity_W_per_m_K": 0.92}, "ground_state": {"method": "r²SCAN", "program": "dft", "energy_above_hull_meV_per_atom": 0, "magnetic_order": "none"}, "notes_on_the_results": {"notes": ["The remaining notes are on the crystal's structure and ground state.", "In r²SCAN, a gap as narrow as this crystal's is often half the real one, or less."]}, "run_times": {"this_property": ["r²SCAN relaxation in a fixed cell for the elastic constants, 8 runs (12 atoms, 11×11×11 k-mesh): from 2.5 min to 5.9 min (both of those: 5 steps) on 16 vCPUs (AMD EPYC), summing to 34 min."]}}